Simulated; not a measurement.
{"formula": "Fe2CuGe2", "space_group": "Pmma", "property": "phonon spectrum", "method": {"name": "harmonic phonons by finite displacements in r²SCAN", "program": "The DFT code for the forces and phonopy 4.13 for the interpolation, with our own scripts for the force constants and sums", "known_error": "In our tests on crystals that r²SCAN makes magnetic metals, the highest optical frequency at Γ, without any longitudinal shift, was typically 4% from the measured one and at worst 19% (12 crystals), but it gave a stable ferromagnet (hcp Co) a large imaginary mode in two programs."}, "notes": ["The force constants are from frozen waves at 10 distinct wavevectors, on a superlattice that is at least 12 Å across.", "The k-mesh stands for a supercell 42 Å across, and not the 48 or more that we aim at in a metal, to keep within our limits on one calculation's memory and time.", "The electrons are smeared by 0.15 eV, which weakens any anomaly that comes from the Fermi surface.", "The sums over the modes are given whether or not the crystal survives to each temperature, and leave out anharmonicity, thermal expansion, the electrons' part and the spins' part.", "The k-points can move a metal's low modes far: in our tests a denser mesh raised one by half in one metal, and made a large imaginary one real in another.", "An instability that the Fermi surface causes between the calculated wavevectors could be missed, as could a weak one to a uniform strain.", "The Debye temperature is that of a Debye spectrum with the same mean frequency, and can lie far from the usual one, which rests on the sound waves.", "The dispersion's lines are in the reciprocal axes of the conventional cell, and run from Γ up to the wave that doubles the primitive cell. A point with * is interpolated, which is least sure for the lowest branches, and can make a real mode imaginary.", "Wavevectors q are in the reciprocal axes of the conventional cell.", "The remaining notes are on the crystal's structure and ground state.", "r²SCAN puts the magnetic metals Cr, Fe and Co too low in energy beside many of their compounds, so one that has been made can seem unstable, most of all where that element is among its competing phases.", "r²SCAN can give a metal moments that are too large, or that the real one lacks, and can choose the wrong order."], "caution": "Some of these results are doubtful; see the notes after them.", "values": {"has_imaginary_modes": false, "highest_frequency_cm-1": 345, "optical_frequencies_at_gamma_cm-1": [65, 98, 107, 110, 117, 124, 137, 137, 142, 144, 158, 162, 165, 170, 170, 199, 218, 231, 247, 257, 257, 271, 277, 278, 281, 283, 345], "frequencies_at_zone_boundary_cm-1": {"q = (0, 0, 1/2)": [52, 56, 65, 69, 80, 97, 120, 120, 126, 132, 138, 144, 149, 159, 160, 164, 174, 176, 199, 203, 219, 226, 249, 250, 269, 276, 284, 292, 309, 342], "q = (0, 1/2, 0)": [70, 75, 92, 100, 105, 111, 117, 117, 118, 120, 128, 137, 146, 157, 162, 177, 188, 189, 216, 216, 216, 218, 238, 263, 264, 271, 278, 292, 297, 344], "q = (0, 1/2, 1/2)": [70, 78, 85, 104, 107, 111, 118, 121, 124, 130, 141, 143, 149, 150, 160, 164, 189, 211, 213, 216, 220, 225, 226, 242, 245, 277, 278, 281, 322, 342], "q = (1/2, 0, 0)": [79, 79, 90, 90, 105, 105, 122, 122, 127, 127, 150, 150, 168, 168, 191, 191, 193, 193, 212, 212, 216, 216, 260, 260, 271, 271, 274, 274, 292, 292], "q = (1/2, 1/2, 1/2)": [81, 81, 97, 97, 122, 122, 131, 131, 142, 142, 160, 160, 185, 185, 188, 188, 199, 199, 206, 206, 210, 210, 242, 242, 257, 257, 275, 275, 310, 310], "q = (1/2, 1/2, 0)": [82, 82, 102, 102, 115, 115, 120, 120, 141, 141, 156, 156, 182, 182, 185, 185, 196, 196, 207, 207, 216, 216, 256, 256, 259, 259, 276, 276, 300, 300], "q = (1/2, 0, 1/2)": [85, 85, 98, 98, 112, 112, 118, 118, 141, 141, 152, 152, 159, 159, 187, 187, 198, 198, 211, 211, 211, 211, 242, 242, 273, 273, 275, 275, 303, 303]}, "dispersion_cm-1": {"(ζ, 0, 0)": {"ζ = 0": [0, 0, 0, 65, 98, 107, 110, 117, 124, 137, 137, 142, 144, 158, 162, 165, 170, 170, 199, 218, 231, 247, 257, 257, 271, 277, 278, 281, 283, 345], "ζ = 1/4*": [41, 51, 77, 91, 106, 109, 115, 120, 132, 132, 137, 146, 155, 156, 158, 176, 186, 189, 197, 225, 228, 234, 242, 262, 268, 276, 280, 281, 282, 327], "ζ = 1/2": [79, 79, 90, 90, 105, 105, 122, 122, 127, 127, 150, 150, 168, 168, 191, 191, 193, 193, 212, 212, 216, 216, 260, 260, 271, 271, 274, 274, 292, 292]}, "(0, ζ, 0)": {"ζ = 0": [0, 0, 0, 65, 98, 107, 110, 117, 124, 137, 137, 142, 144, 158, 162, 165, 170, 170, 199, 218, 231, 247, 257, 257, 271, 277, 278, 281, 283, 345], "ζ = 1/4*": [56, 60, 70, 97, 98, 104, 105, 112, 124, 130, 130, 141, 155, 161, 162, 170, 175, 180, 186, 218, 223, 230, 261, 263, 267, 276, 280, 285, 291, 344], "ζ = 1/2": [70, 75, 92, 100, 105, 111, 117, 117, 118, 120, 128, 137, 146, 157, 162, 177, 188, 189, 216, 216, 216, 218, 238, 263, 264, 271, 278, 292, 297, 344]}, "(0, 0, ζ)": {"ζ = 0": [0, 0, 0, 65, 98, 107, 110, 117, 124, 137, 137, 142, 144, 158, 162, 165, 170, 170, 199, 218, 231, 247, 257, 257, 271, 277, 278, 281, 283, 345], "ζ = 1/4*": [30, 34, 62, 64, 88, 95, 116, 119, 123, 134, 140, 142, 145, 158, 161, 164, 171, 181, 192, 218, 221, 244, 248, 253, 263, 278, 279, 288, 301, 343], "ζ = 1/2": [52, 56, 65, 69, 80, 97, 120, 120, 126, 132, 138, 144, 149, 159, 160, 164, 174, 176, 199, 203, 219, 226, 249, 250, 269, 276, 284, 292, 309, 342]}}, "density_of_states": {"bin_width_cm-1": 20, "percent_of_modes": [0, 0, 1, 4, 8, 9, 11, 10, 10, 7, 8, 6, 6, 9, 4, 4, 1, 1]}, "mean_frequency_cm-1": 182, "mean_frequency_by_element_cm-1": {"Fe": 217, "Cu": 149, "Ge": 163}, "debye_temperature_of_the_mean_frequency_K": 349, "widest_gap_cm-1": 0, "zero_point_energy_meV_per_atom": 33.8, "vibrational_free_energy_meV_per_atom": {"50 K": 34, "100 K": 30, "200 K": 14, "298 K": -14, "600 K": -141, "1000 K": -368}, "vibrational_entropy_J_per_K_mol_atoms": {"50 K": 2.4, "100 K": 9.5, "200 K": 22.3, "298 K": 31.2, "600 K": 48.0, "1000 K": 60.6}, "isochoric_heat_capacity_J_per_K_mol_atoms": {"50 K": 5.9, "100 K": 14.7, "200 K": 21.4, "298 K": 23.2, "600 K": 24.5, "1000 K": 24.8}, "isochoric_specific_heat_at_298_K_J_per_g_K": 0.362, "mean_on_site_force_constant_N_per_m": {"Fe": 171, "Cu": 98, "Ge": 131}, "rms_displacement_along_one_axis_at_298_K_Å": {"Fe": 0.07, "Cu": 0.096, "Ge": 0.079}, "rms_displacement_along_one_axis_at_0_K_Å": {"Fe": 0.04, "Cu": 0.046, "Ge": 0.041}, "rms_displacement_by_axis_at_298_K_Å": {"Fe": {"a": 0.07, "b": 0.075, "c": 0.066}, "Cu": {"a": 0.077, "b": 0.078, "c": 0.125}, "Ge": {"a": 0.081, "b": 0.081, "c": 0.075}}}, "measured": ["Measured: Debye temperature 385 K (orthorhombic Pmma, ceramic, calorimetric, low-temperature specific heat)."], "structure": {"cell": {"a": 4.918, "b": 3.97, "c": 6.92}, "sites": [["Fe", "2a", 0, 0, 0], ["Fe", "2e", 0.25, 0, 0.3447], ["Cu", "2d", 0, 0.5, 0.5], ["Ge", "2e", 0.25, 0, 0.6913], ["Ge", "2f", 0.25, 0.5, 0.1356]], "relaxed_in": "r²SCAN", "starting_structure": "a measured one from the Crystallography Open Database"}, "ground_state": {"method": "r²SCAN", "program": "dft", "energy_above_hull_meV_per_atom": 52, "magnetic_order": "antiferromagnetic"}, "notes_on_the_results": {"notes": ["The zone's boundary is listed only where a wave doubles the cell. The softest mode there has 65% of its kinetic energy on Ge and 35% on Fe, and moves the atoms mostly along a. Ge moves furthest.", "The spectrum has no gap wider than 6 cm⁻¹.", "It's calculated as a metal, without LO–TO splitting, so if the real crystal has a gap, the top of each band of modes may be too low.", "The forces are those of its calculated antiferromagnetic order at 0 K.", "The remaining notes are on the crystal's structure and ground state.", "Against the structure on which the magnetic orders were first compared, the lowest one's relaxation strains the crystal by up to 2.6% and shifts atoms by up to 0.12 Å."]}, "run_times": {"this_property": ["r²SCAN single point, 65 runs (spin-polarised): from 70 s (20 atoms, 256 k-points) to 27 min (80 atoms, 64 k-points) on 16 vCPUs, summing to 9.2 h.", "phonopy, phonon spectrum and thermal properties from given force constants (10 atoms): 2 s on 4 vCPUs (AMD EPYC).", "phonopy, phonon density of states from given force constants (10 atoms): 1 s on 4 vCPUs (AMD EPYC).", "phonopy, phonon dispersion from given force constants (10 atoms): 1 s on 4 vCPUs (AMD EPYC).", "Together these used 147 vCPU-hours."]}}